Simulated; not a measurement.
{"formula": "HfCrAl4", "space_group": "Pmma", "property": "magnetic ground state among collinear orders", "method": {"name": "r²SCAN", "program": "dft", "known_error": "On metals of V to Ni other than oxides and halides in our tests, it told rightly whether a magnet has a net moment or is an antiferromagnet in 82 of 96, made strong magnets' net moments 14% too large on average, and gave moments to 13 of 22 that have no magnetic order. Its competing phases and elements may have used any of our builds. Put on one zero, their energies agreed within 0.13 meV per atom in nine of ten, but about one magnetic run in fifty ended in another state."}, "notes": ["The moments are spins alone, and a site's is that within a sphere whose radius is about 0.4 of its atom's shortest bond.", "A label such as Al2 counts that element's sites, in the structure's order.", "The values with spin–orbit coupling rest on a further run, with no atom moved and the spins started along c. All the others leave it out.", "r²SCAN puts the magnetic metals Cr, Fe and Co too low in energy beside many of their compounds, so one that has been made can seem unstable, most of all where that element is among its competing phases.", "Plain r²SCAN's moments in the antiferromagnetic metals that we tested were about right where the measured ones are large, but 1 to 2 μB too high where those are about 2 μB or less. Plain r²SCAN also gives moments, small or large, to many metals that have no magnetic order."], "caution": "Some of these results are doubtful; see the notes after them.", "values": {"magnetic_order": "antiferromagnetic", "kind_of_order_is_decided_in_this_method": true, "net_moment_μB_per_formula_unit": 0.0, "site_moments_μB": {"Hf": [0.12, -0.12], "Cr": [1.9, -1.9], "Al2": [0.03, -0.03]}, "with_spin_orbit": {"sizes_of_spin_moments_μB": {"Cr": 1.9}}, "without_it_on_the_same_k_points": {"sizes_of_spin_moments_μB": {"Cr": 1.9}}, "list_of_orders": [{"order": "the ground state's order (spins opposed in none of the Cr–Cr pairs at 3.97 Å, all at 4.74 Å and none at 5.34 Å)", "energy_meV_per_magnetic_atom": -6.8}, {"order": "parallel spins", "energy_meV_per_magnetic_atom": 0}, {"order": "spins opposed in none of the Cr–Cr pairs at 3.97 Å, 1/4 at 4.74 Å and 1/4 at 5.34 Å", "energy_meV_per_magnetic_atom": 18.4}, {"order": "spins opposed in none of the Cr–Cr pairs at 3.97 Å, none at 4.74 Å and all at 5.34 Å", "energy_meV_per_magnetic_atom": 31}, {"order": "spins opposed in all of the Cr–Cr pairs at 3.97 Å, all at 4.74 Å and all at 5.34 Å", "energy_meV_per_magnetic_atom": 60}]}, "structure": {"cell": {"a": 7.665, "b": 3.945, "c": 6.575}, "sites": [["Hf", "2e", 0.25, 0, 0.3735], ["Cr", "2e", 0.25, 0, 0.7852], ["Al", "2a", 0, 0, 0], ["Al", "2f", 0.25, 0.5, 0.0459], ["Al", "4j", 0.0591, 0.5, 0.6839]], "relaxed_in": "r²SCAN", "starting_structure": "a guess, made by putting other elements into a known structure and scaling its cell"}, "ground_state": {"method": "r²SCAN", "program": "dft", "energy_above_hull_meV_per_atom": 255}, "notes_on_the_results": {"notes": ["By their coarse meshes of k-points, the list's energies can be several meV off.", "Spins are parallel out to 3.95 Å, and opposed in all of the Cr–Cr pairs at 4.76 Å and in none at 5.36 Å. The spins form (001) layers 2.8 to 3.8 Å apart, two up and two down.", "This is the lowest state found from 19 collinear starts. The list's distances and energies, per Cr, are from rougher runs with fewer k-points, on the structure relaxed from parallel spins. With the two compared states relaxed and with the full k-points, this state lies 13.1 meV per Cr below parallel spins. The list leaves out further states, from +32 up."]}}